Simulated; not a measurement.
{"formula": "Sc6FeTe2", "space_group": "P-62m", "property": "surface energy and work function", "of": {"face": "(0 0 0 1)", "terminations": ["Sc3Fe, with Sc3Te2 at 1.93 Å beneath it as cut", "Sc3Te2, with Sc3Fe at 1.93 Å beneath it as cut"]}, "method": {"name": "r²SCAN on a slab", "program": "dft", "known_error": "In our r²SCAN tests on four faces of Fe and Ni, work functions were 0.25 to 1.0 eV too low, and Fe's mean surface energy matched measurement; other magnets' are untested."}, "notes": ["Those differ slightly, which adds to the error of any difference between the runs, and can by itself fail a check.", "The surface stress is rough: in our test on one face of a metal, it went from 0.8 to 1.9 N/m with the mesh and the thickness.", "The moments are sizes, for each element's outermost atoms, however deep those lie. Each is within a sphere whose radius is about 0.4 of its atom's shortest bond, so a change in that bond at the face changes the value by that alone.", "The cut breaks 17.5 Sc–Sc (3.26 to 3.47 Å), 11.7 Sc–Te (3.06 Å) and 5.8 Sc–Fe (2.65 Å) bonds per nm², for the two new faces together.", "The slab's two sides differ, so its energy and stress are their means, and any pair of numbers is in the order of the terminations.", "The slab is bare and stoichiometric. A learned potential (PET-OMat) chose its cut and starting positions, from which r²SCAN relaxed it, with its middle held. A reconstruction may have been missed, and no other thickness was tried.", "The values leave out spin–orbit coupling.", "The remaining notes are on the crystal's structure and ground state.", "r²SCAN can give a metal moments that are too large, or that the real one lacks, and can choose the wrong order."], "caution": "Some of these results are doubtful; see the notes after them.", "structure": {"cell": {"a": 7.711, "c": 3.852}, "sites": [["Sc", "3f", 0.3905, 0, 0], ["Sc", "3g", 0.7645, 0, 0.5], ["Fe", "1a", 0, 0, 0], ["Te", "2d", "1/3", "2/3", 0.5]], "relaxed_in": "r²SCAN", "starting_structure": "a calculated one from the Materials Project", "slab": {"atoms": 27, "thickness_A": 11.6, "surface_cell": {"a": 7.71, "b": 7.71, "gamma": 120.0}}}, "values": {"mean_surface_energy_J_per_m2": 1.26, "work_function_eV": [3.03, 3.19], "mean_tensile_surface_stress_averaged_over_directions_N_per_m": 0.7, "outer_atoms_move_out_from_slab_middle_A": [{"Sc": 0.17, "Fe": -0.59}, {"Sc": -0.18, "Te": 0.04}], "moment_within_spheres_of_topmost_atoms_μB": [{"Fe": 0.33}, {"Fe": 1.96}], "their_moment_within_spheres_in_the_crystal_μB": [{"Fe": 2.39}, {"Fe": 2.39}]}, "ground_state": {"method": "r²SCAN", "program": "dft", "energy_above_hull_meV_per_atom": 0, "magnetic_order": "ferromagnetic"}, "notes_on_the_results": {"notes": ["The slab was started in the crystal's magnetic order, and no other was tried at the face. Some Fe atoms near a face lost over 1.5 μB. That may be real, but the run may also have settled in a higher state, which would make its values false."]}, "run_times": {"this_property": ["The learned potential PET-OMat, first guess at the structure, which DFT may not use (9 atoms): 7 s on 4 vCPUs (Intel Xeon).", "The learned potential PET-OMat, screening and relaxations of candidate slabs, 3 runs (at most 96 atoms): from 26 s (1 face) to 2.0 min (9 faces) on 16 vCPUs, summing to 3.3 min.", "r²SCAN relaxation in a fixed cell, 3 runs (spin-polarised, cell with vacuum): from 1.8 min (27 atoms, 30 k-points, 4 steps) to 2.2 min (27 atoms, 30 k-points, 5 steps) on 16 vCPUs (AMD EPYC), summing to 6.3 min.", "r²SCAN single point, 7 runs (spin-polarised): from 34 s (9 atoms, 1,088 k-points) to 3.0 min (18 atoms, 120 k-points, cell with vacuum) on 16 vCPUs (AMD EPYC), summing to 14 min.", "r²SCAN relaxation in a fixed cell (27 atoms, 25 k-points, spin-polarised, cell with vacuum, 6 steps): 6.6 min on 16 vCPUs (AMD EPYC).", "Together these used 8.2 vCPU-hours.", "These runs were for 4 cuts of its faces together."]}}